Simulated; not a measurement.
{"formula": "LuFe2Si2", "space_group": "I4/mmm", "property": "surface energy and work function", "of": {"face": "(1 0 1)", "terminations": ["Lu, with Fe at 0.89 Å beneath it as cut", "Fe, with Si at 0.49 Å beneath it as cut"]}, "method": {"name": "r²SCAN on a slab", "program": "dft", "known_error": "In our r²SCAN tests on four faces of Fe and Ni, work functions were 0.25 to 1.0 eV too low, and Fe's mean surface energy matched measurement; other magnets' are untested."}, "notes": ["The slab was started in the crystal's magnetic order, and no other was tried at the face.", "The surface stress is rough: in our test on one face of a metal, it went from 0.8 to 1.9 N/m with the mesh and the thickness.", "The moments are sizes, for each element's outermost atoms, however deep those lie. Each is within a sphere whose radius is about 0.4 of its atom's shortest bond, so a change in that bond at the face changes the value by that alone.", "The cut breaks 19.0 Lu–Fe (3.22 Å), 19.0 Lu–Si (2.92 Å), 9.5 Fe–Fe (2.68 Å) and 9.5 Fe–Si (2.38 Å) bonds per nm², for the two new faces together.", "The slab's two sides differ, so its energy and stress are their means, and any pair of numbers is in the order of the terminations.", "The slab is bare and stoichiometric. A learned potential (PET-OMat) chose its cut and starting positions, from which r²SCAN relaxed it, with its middle held. A reconstruction may have been missed, and no other thickness was tried.", "The remaining notes are on the crystal's structure and ground state.", "r²SCAN can give a metal moments that are too large, or that the real one lacks, and can choose the wrong order."], "caution": "The crystal's structure or ground state is in some doubt; see the notes after the results.", "structure": {"cell": {"a": 3.788, "c": 10.427}, "sites": [["Lu", "2a", 0, 0, 0], ["Fe", "4d", 0, 0.5, 0.25], ["Si", "4e", 0, 0, 0.388]], "relaxed_in": "r²SCAN", "starting_structure": "a calculated one from the Materials Project", "slab": {"atoms": 15, "thickness_A": 10.7, "surface_cell": {"a": 3.79, "b": 5.86, "gamma": 108.9}}}, "values": {"mean_surface_energy_J_per_m2": 2.06, "work_function_eV": [2.76, 4.43], "mean_tensile_surface_stress_averaged_over_directions_N_per_m": -0.3, "outer_atoms_move_out_from_slab_middle_A": [{"Lu": -0.23}, {"Fe": -0.37}], "moment_within_spheres_of_topmost_atoms_μB": [{"Fe": 2.54}, {"Fe": 2.49}], "their_moment_within_spheres_in_the_crystal_μB": [{"Fe": 2.55}, {"Fe": 2.55}]}, "ground_state": {"method": "r²SCAN", "program": "dft", "energy_above_hull_meV_per_atom": 0, "magnetic_order": "ferromagnetic"}, "notes_on_the_results": {"notes": ["Another cut of this face gives 2.07 J/m².", "The remaining notes are on the crystal's structure and ground state.", "Learned potentials relaxed some other structures of this formula and put them higher, and DFT didn't calculate them, so one may still be lower."]}, "run_times": {"this_property": ["The learned potential PET-OMat, first guess at the structure, which DFT may not use (5 atoms): 10 s on 4 vCPUs (AMD EPYC).", "The learned potential PET-OMat, screening and relaxations of candidate slabs, 3 runs (at most 96 atoms): from 32 s (1 face) to 1.8 min (12 faces) on 16 vCPUs (Intel Xeon), summing to 3.3 min.", "r²SCAN relaxation in a fixed cell, 5 runs (spin-polarised, cell with vacuum): from 55 s (15 atoms, 100 k-points, 5 steps) to 3.1 min (30 atoms, 40 k-points, 7 steps) on 16 vCPUs, summing to 8.6 min.", "r²SCAN single point, 9 runs (spin-polarised): from 23 s (5 atoms, 2,925 k-points) to 2.4 min (30 atoms, 121 k-points, cell with vacuum) on 16 vCPUs, summing to 9.8 min.", "r²SCAN single point (5 atoms, 2,730 k-points, spin-polarised): 2.3 min on 4 vCPUs (Intel Xeon).", "Together these used 5.9 vCPU-hours.", "These runs were for 5 cuts of its faces together."]}}